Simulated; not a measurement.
{"formula": "YIrSi", "space_group": "P2_1/c", "property": "plasma frequency and Fermi velocity", "method": {"name": "r²SCAN", "program": "The DFT code and BoltzTraP2 26.3.1", "known_error": "In our tests on 28 metals, its plasma frequencies missed the measured ones by 13% in the median and were mostly too high, most of all in the magnets Fe and FeSn, at 1.7 and 2.6 times the measured."}, "notes": ["BoltzTraP2 interpolated the bands from 275 irreducible k-points. The sums over the Fermi surface are at 300 K, without spin–orbit coupling. The plasma frequency is Drude's, unscreened. All electrons are taken to have one mean free path λ, which isn't calculated. Correlations that make electrons heavier are left out."], "caution": "The crystal's structure or ground state is in some doubt; see the notes after the results.", "values": {"plasma_frequency_eV": 1.64, "rms_fermi_velocity_1e5_m_per_s": 2.61, "resistivity_times_mean_free_path_1e-16_ohm_m2": 51.9, "lowest_plasma_frequency_eV": 1.53, "highest_plasma_frequency_eV": 1.73, "resistivity_times_mean_free_path_along_best_axis_1e-16_ohm_m2": 48.4, "resistivity_times_mean_free_path_along_worst_axis_1e-16_ohm_m2": 59.6}, "structure": {"cell": {"a": 5.771, "b": 5.549, "c": 7.673, "beta": 114.4}, "sites": [["Y", "4e", 0.2037, 0.1307, 0.3811], ["Ir", "4e", 0.3808, 0.6007, 0.2968], ["Si", "4e", 0.2314, 0.6289, 0.5401]], "relaxed_in": "r²SCAN", "starting_structure": "a calculated one from the Alexandria database"}, "ground_state": {"method": "r²SCAN", "program": "dft", "energy_above_hull_meV_per_atom": 23, "magnetic_order": "none"}, "notes_on_the_results": {"notes": ["The plasma frequency is 1.73 eV along b, 1.66 at 2° from a and 1.53 at 2° from the normal to the ab plane, with a root mean square of 1.64. On their own k-mesh, these sums have 0.28 states per eV and atom at the Fermi level.", "The resistivity times λ is 48.4 × 10⁻¹⁶ Ω m² along b, 49.0 at 4° from the normal to the bc plane and 59.6 at 4° from c, with a harmonic mean of 51.9.", "The remaining notes are on the crystal's structure and ground state.", "The crystal lies 23 meV per atom above another structure of this formula, one from the Materials Project in space group Pnma."]}, "run_times": {"this_property": ["r²SCAN single point with band energies, 3 runs (12 atoms, 200 k-points): from 13 s (bands at 104 k-points) to 30 s (bands at 275 k-points) on 16 vCPUs (Intel Xeon), summing to 60 s.", "BoltzTraP2, band interpolation and Boltzmann transport, 2 runs (12 atoms): 2 s (4 bands, 104 irreducible k-points) and 2 s (6 bands, 275 irreducible k-points) on 4 vCPUs (Intel Xeon).", "Together these used 16 vCPU-minutes."]}}